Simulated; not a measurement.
{"formula": "ZnSnN2", "space_group": "I-42d", "property": "piezoelectric response", "method": {"name": "r²SCAN, from the Berry phases and stresses of strained cells, the Born charges and the vibrations at Γ, at 0 K", "program": "dft", "known_error": "In our tests of r²SCAN on three crystals like wurtzite, d₃₃ was 2 to 20% from the measured one, and a soft crystal's coefficients, or those whose electrons' and atoms' parts largely cancel, can be much further off."}, "notes": ["The coefficients are the independent ones of one domain, in Voigt's notation, with x along a and y in the plane of a and b. e is for a held strain, and d for a free crystal.", "The values leave out spin–orbit coupling."], "caution": "The crystal's structure or ground state is in some doubt; see the notes after the results.", "values": {"largest_longitudinal_e_C_per_m2": 0.57, "largest_longitudinal_d_pC_per_N": 2.8, "largest_shear_d_pC_per_N": 5.2, "size_of_hydrostatic_d_pC_per_N": 0.0, "largest_longitudinal_g_mV_m_per_N": 22.8, "largest_thickness_coupling_k2_percent": 0.9, "largest_shear_thickness_coupling_k2_percent": 2.0, "largest_clamped_film_e31f_C_per_m2": 0.53, "largest_harvesting_figure_GPa": 2.3, "e_C_per_m2": {"e14": 0.47, "e36": 0.53}, "d_pC_per_N": {"d14": 4.5, "d36": 5.2}, "elastic_constants_GPa": {"C11": 195, "C12": 127, "C13": 128, "C33": 216, "C44": 104, "C66": 101}}, "structure": {"cell": {"a": 4.746, "c": 9.574}, "sites": [["Zn", "4a", 0, 0, 0], ["Sn", "4b", 0, 0, 0.5], ["N", "8d", 0.2469, 0.25, 0.125]], "relaxed_in": "r²SCAN", "starting_structure": "a calculated one from the Open Quantum Materials Database"}, "ground_state": {"method": "r²SCAN", "program": "dft", "energy_above_hull_meV_per_atom": 8, "magnetic_order": "none"}, "notes_on_the_results": {"notes": ["The longitudinal e is largest in size along (x, y, z) = (0.58, 0.58, 0.58), at +0.57 C/m². Of that, −0.98 comes from the electrons with the atoms held, and +1.55 from the atoms' shifts.", "A plate's most nearly longitudinal thickness vibration has a coupling k² of up to 0.9%, with the plate's normal along (x, y, z) = (0.58, 0.58, 0.57). Along it, the static permittivity with the cell held is 13.4, and the stiffness against stretching is 290 GPa. A shear thickness vibration's k² is up to 2.0%, with the normal along (x, y, z) = (0.71, 0.00, 0.70).", "In a film that its substrate holds in the plane, the transverse coefficient e₃₁,f, which is the charge on its faces for a stretch in the plane, is up to 0.53 C/m² in size, with the film's normal along c. The harvesting figure e₃₁,f²/ε is up to 2.3 GPa, with the normal along c, where the film's relative permittivity is 13.5.", "In size, the largest longitudinal d is 2.8 pC/N, along (x, y, z) = (0.58, 0.58, 0.58). The largest voltage coefficient g of a plate with electrodes on its faces, which is d over the free crystal's permittivity, both along its normal, is 22.8 mV m/N, along (x, y, z) = (0.58, 0.58, 0.57). The largest shear coefficient of any cut is 5.2 pC/N in size, with the field along c, and the shear in the plane normal to the field. The crystal isn't polar, so an equal pressure on all sides gives no polarisation.", "The remaining notes are on the crystal's structure and ground state.", "The crystal lies 8 meV per atom above another structure of this formula, one from the Materials Project in space group Pna2_1.", "In r²SCAN, a gap as narrow as this crystal's is often half the real one, or less."]}, "run_times": {"this_property": ["r²SCAN DFPT Γ-point phonons, permittivity and Born charges with their ground state (8 atoms, 400 k-points, 8,736-point k-mesh for the field's response in a reduced basis): 37 min on 32 vCPUs (Intel Xeon).", "r²SCAN DFPT permittivity and Born charges with their ground state (8 atoms, 1,600 k-points, 13,824-point k-mesh for the field's response in a reduced basis): 51 min on 32 vCPUs (Intel Xeon).", "r²SCAN single point with Berry-phase polarisation, 3 runs (8 atoms, 10×10×10 k-mesh): 31 to 48 s each on 4 vCPUs (AMD EPYC), summing to 2.1 min.", "r²SCAN single point with Berry-phase polarisation, 2 runs (8 atoms, 10×10×10 k-mesh): 19 to 37 s each on 16 vCPUs (AMD EPYC).", "Together these used 48 vCPU-hours."]}}